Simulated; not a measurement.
{"formula": "RbPaAs2O6", "space_group": "R-3", "property": "relaxed structure and formation energy", "method": {"name": "r²SCAN", "program": "dft", "known_error": "On compounds of Pa to Cm in our tests, with or without rVV10, it missed over 50 measured formation enthalpies by 0.07 to 0.08 eV per atom and 147 volumes by 2.2% on average. Its competing phases and elements may have used any of our builds. Put on one zero, their energies agreed within 0.13 meV per atom in nine of ten, but about one magnetic run in fifty ended in another state."}, "notes": ["The values with spin–orbit coupling rest on a further run, with no atom moved. All the others leave it out. With Pa to Cm we haven't tested the coupling's effect on the formation energy against measurement, and it can differ much between functionals and between programs.", "The hull is built from a list of measured and predicted phases of these elements, in the same method. Most of those were relaxed by a learned potential and then loosely by DFT, which in a few left the potential's cell as it was.", "In our tests the cohesive energies of Th to Cm missed by up to 1 eV per atom.", "The formation energy is relative to bcc Rb, tetragonal Pa, black As (not its usual form) and O₂ molecules.", "Our list of phases has no other structure of this formula, so none was compared.", "Few compounds of Pa have been made, so a missing competing phase is likelier than usual.", "Protactinium has no stable isotope, so this crystal is radioactive.", "Where empty 5f levels set the gap, that in r²SCAN can be far narrower than a hybrid functional's, and we haven't tested it against measurement.", "With spin–orbit coupling a gap in r²SCAN is usually too narrow, so it needn't be nearer the real one than the gap without."], "structure": {"cell": {"a": 5.551, "c": 20.297}, "sites": [["Rb", "3a", 0, 0, 0], ["Pa", "3b", 0, 0, 0.5], ["As", "6c", 0, 0, 0.2668], ["O", "18f", 0.0225, 0.4192, 0.8948]], "relaxed_in": "r²SCAN", "before_relaxation": {"source": "a calculated one from the Alexandria database", "space_group": "R-3", "cell": {"a": 5.693, "c": 20.37}, "sites": [["Rb", "3a", 0, 0, 0], ["Pa", "3b", 0, 0, 0.5], ["As", "6c", 0, 0, 0.2666], ["O", "18f", 0.0187, 0.4297, 0.8947]]}}, "values": {"formation_energy_eV_per_atom": -2.313, "energy_above_hull_meV_per_atom": 7, "cohesive_energy_eV_per_atom": 5.3, "band_gap_eV": 2.97, "gap_is_direct": true, "least_direct_gap_eV": 2.97, "density_g_per_cm3": 5.17, "volume_Å3_per_atom": 18.05, "magnetic_order": "none", "formation_energy_with_spin_orbit_eV_per_atom": -2.324, "band_gap_with_spin_orbit_eV": 2.84, "least_direct_gap_with_spin_orbit_eV": 2.84, "dimensions_of_bonding": 3, "is_polar": false, "nearest_neighbours_Å": {"As–O": 1.76, "Pa–O": 2.18, "Rb–O": 3.11}, "neighbours": {"Rb": "6 O at 3.11 Å and 6 As at 3.48 Å", "Pa": "6 O at 2.18 Å [PaO₆ octahedron]", "As": "3 O at 1.76 Å and 3 Rb at 3.48 Å", "O": "1 As at 1.76 Å, 1 Pa at 2.18 Å and 1 Rb at 3.11 Å"}, "lowest_mixture_of_other_formulas": [{"formula": "RbAsO2", "space_group": "Pbcm", "share_of_atoms": 0.4, "formation_energy_eV_per_atom": -1.642, "structure_is_from": "the Materials Project"}, {"formula": "Pa2O5", "space_group": "R-3m", "share_of_atoms": 0.35, "formation_energy_eV_per_atom": -3.848, "structure_is_from": "our own calculations"}, {"formula": "As2O3", "space_group": "P2_1/c", "share_of_atoms": 0.25, "formation_energy_eV_per_atom": -1.265, "structure_is_from": "the Materials Project"}], "energy_above_that_mixture_meV_per_atom": 7}, "notes_on_the_results": {"notes": ["DFT reaches this structure both by itself and after a learned potential has taken the relaxation's first steps. No distortion of lower symmetry was looked for, except any that an order of spins or orbitals brings, so the crystal may be unstable against one.", "Through its 6 O, Pa shares corners with 6 As. Through its 3 O, As shares corners with 3 Pa. That count leaves out Rb.", "No moments survive from a start with parallel spins.", "The band gap is direct, at the zone-boundary point k = (0, 0.5, 1). The conduction bands are as low at the zone-boundary point k = (0, 0, 1.5), to within 0.01 eV. Here k is in the reciprocal axes of the conventional cell."]}, "run_times": {"relaxation_and_ground_state": ["The learned potential PET-MAD, first guess at the structure, which DFT may not use (10 atoms): 11 s on 4 vCPUs (AMD EPYC).", "r²SCAN single point, 4 runs (10 atoms): from 5 s (36 k-points) to 19 s (245 k-points) on 4 vCPUs, summing to 49 s.", "r²SCAN relaxation, 2 runs (10 atoms): 10 s (36 k-points, 5 steps) and 18 s (81 k-points, 7 steps) on 4 vCPUs (Intel Xeon).", "r²SCAN single point with band energies, 2 runs (10 atoms, 4×4×4 k-mesh): 11 s (bands at 26 k-points) and 15 s (bands at 69 k-points) on 4 vCPUs (Intel Xeon).", "r²SCAN+SOC single point with band energies (10 atoms, 36 k-points, bands at 9 k-points): 10 s on 4 vCPUs (AMD EPYC).", "r²SCAN+SOC single point with band energies (10 atoms, 36 k-points, with a search for the band edges over many further k-points): 9 s on 16 vCPUs (Intel Xeon).", "Together these used 11 vCPU-minutes."]}}